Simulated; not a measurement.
{"formula": "Y2(CO3)2(C2O4)·2H2O", "space_group": "Cmcm", "property": "surface energy and band edges", "of": {"face": "(0 1 1)", "termination": "O, with O at 0.09 Å and O at 0.24 Å beneath it as cut"}, "method": {"name": "r²SCAN+rVV10 on a slab", "program": "dft"}, "notes": ["The cut breaks 6.6 Y–O (2.37 to 2.45 Å) bonds per nm², besides 4.4 H···O (1.79 Å) hydrogen bonds, for the two new faces together.", "The slab is bare and stoichiometric. A learned potential (PET-OMat) chose its cut and starting positions, from which r²SCAN+rVV10 relaxed it.", "The remaining notes are on the crystal's structure and ground state.", "The gap in r²SCAN+rVV10 is typically 20 to 30% too narrow, by our tests."], "caution": "Some of these results are doubtful; see the notes after them.", "structure": {"cell": {"a": 14.932, "b": 7.771, "c": 9.49}, "sites": [["Y", "8e", 0.2076, 0, 0], ["H", "16h", 0.1001, 0.3954, 0.0042], ["C", "8f", 0, 0.099, 0.0069], ["C", "8g", 0.2241, 0.8071, 0.25], ["O", "8e", 0.3638, 0, 0], ["O", "8g", 0.1784, 0.9485, 0.25], ["O", "16h", 0.075, 0.171, 0.0118], ["O", "16h", 0.2468, 0.2548, 0.6309]], "relaxed_in": "r²SCAN+rVV10", "starting_structure": "a calculated one from the Materials Project", "slab": {"atoms": 176, "thickness_A": 12.0, "surface_cell": {"a": 12.27, "b": 14.93, "gamma": 90.0}}}, "values": {"surface_energy_J_per_m2": null, "ionisation_energy_eV": null, "electron_affinity_eV": null}, "ground_state": {"method": "r²SCAN+rVV10", "program": "dft", "energy_above_hull_meV_per_atom": 4, "magnetic_order": "none"}, "notes_on_the_results": {"notes": ["More than 3.5 Å below the face, neighbouring atoms move 0.6 Å against each other as the slab relaxes, so it may no longer be a piece of this crystal. So its figures are unreliable, and none is given as a value.", "The remaining notes are on the crystal's structure and ground state.", "The crystal's relaxation began in space group C222_1 with 44 atoms in the primitive cell, and ended within 0.03 Å of the higher symmetry of space group Cmcm."], "on_the_method": {"known_error": "None applies, since it gives no value."}}, "run_times": {"this_property": ["The learned potential PET-OMat, first guess at the structure, which DFT may not use (44 atoms): 12 s on 4 vCPUs (AMD EPYC).", "The learned potential PET-OMat, screening and relaxations of candidate slabs, 6 runs: from 11 s (at most 128 atoms) to 19 min (at most 200 atoms, 8 faces) on 16 vCPUs (AMD EPYC), summing to 50 min.", "r²SCAN+rVV10 relaxation in a fixed cell, 4 runs (4 k-points, cell with vacuum): from 24 s (88 atoms, 7 steps) to 5.7 min (176 atoms, 15 steps) on 16 vCPUs, summing to 9.1 min.", "r²SCAN+rVV10 single point, 8 runs: from 7 s (44 atoms, 32 k-points) to 3.2 min (220 atoms, 6 k-points, cell with vacuum) on 16 vCPUs, summing to 6.5 min.", "r²SCAN+rVV10 single point with band energies, 2 runs: 7 s (44 atoms, 3×3×3 k-mesh, bands at 1 k-point) and 3.1 min (220 atoms, 6 k-points, bands at 12 k-points, cell with vacuum) on 16 vCPUs (Intel Xeon).", "r²SCAN+rVV10 single point with band energies (44 atoms, 16 k-points, bands at 1 k-point): 26 s on 4 vCPUs (Intel Xeon).", "HSE06 single point with band energies (44 atoms, 16 k-points, bands at 1 k-point): 41 s on 16 vCPUs (Intel Xeon).", "HSE06 single point (132 atoms, 2 k-points, cell with vacuum): 1.8 min on 16 vCPUs (AMD EPYC).", "Together these used 19 vCPU-hours.", "These runs were for 3 cuts of its faces together."]}}